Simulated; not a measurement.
{"property": "binding of a point defect to a dislocation", "host": "Si", "host_structure": "diamond-cubic", "dislocation": "Lomer edge dislocation", "burgers_vector": "1/2⟨110⟩, 3.85 Å long", "line": "⟨110⟩", "glide_plane": "{001}", "form": "5/7 ring (rings as seen along the line)", "defect": "interstitial As", "series": ["Interstitials at the Lomer edge dislocation in Si, by defect", "Interstitial As at the dislocations of Si, by dislocation", "Interstitial As at the Lomer edge dislocation in diamond-cubic elements, by host"], "definition": "The defect's energy in the perfect crystal less that at its best place found at the core, each over the same cell without it, so that a positive value means attraction. The defect is defined by the atoms added and removed, and may take any shape. The main value has the Fermi level at the middle of each method's own gap, and on each side the charge that HSE06 makes stable there, among those found. The cores' own bands keep their filling.", "cell": "A periodic cell of 560 atoms, 15.4 Å long along the line, has two straight dislocations of opposite sign. Each lies 19 Å from the nearest other, and the cell was strained to cancel its mean stress, except along the line. One dislocation takes the defect.", "method": "Plane-wave PAW DFT in our DFT code, at 0 K, with no vibrations or spin–orbit coupling. Every run has a cutoff of 330 eV (the middle of its fade, and below the program's default for many elements) and Gaussian smearing of 0.01 eV. r²SCAN relaxed the structures, at its own lattice. The values in HSE06 and a dielectric-dependent r²SCAN hybrid (8.5% exact exchange, which is 1/ε∞ in r²SCAN) are single points on those. Each supercell's energy follows our DFT code's search for lower electronic states, magnetic ones included. The reference is a perfect supercell of 576 atoms with the same length along the line. Forces are under 0.02 eV/Å, at the k-point (¼, ¼, ¼). Charged cells have Kumagai and Oba's correction, with r²SCAN's static permittivity (a mean of 11.7), and the two cells are aligned by the potential at the atoms farthest from the cores. A charge counts only where our own test finds its carriers bound to the defect, and not spread through the cell or along a core. A carrier that only a hybrid's own relaxation would trap is missed.", "search": "At the core the learned potential PET-MAD made 96 relaxations, from unlike hollows and other places and from random leaps. At each charge of the main search another learned potential relaxed 76 starts. In 56 more in all, the interstitial had changed places with a near atom. DFT relaxed 5 structures: the lowest of those, and at other charges its own lowest. The perfect crystal was searched likewise, with 28 in DFT.", "known_errors": "This kind of calculation missed its small check against measurements. In Si, r²SCAN binds neutral O 44% and neutral B 90% more strongly than measured, and neutral Au 53% more weakly, though measurements average over sites. A weaker check of sites, mostly against images of nitride alloys, passed with 9 of 10: in eight cases in GaN, AlN and diamond (four from one experiment) r²SCAN puts the solute on the observed side of the core, as its size alone would, and in GaN it picks the dislocation that gathers more Al, but not the one that gathers more Mg. Binding energies in other hosts, and the charge levels, are unchecked. In 15 repeats, a cell with 1.8 times the atoms changed r²SCAN's binding by 0.025 eV (3%) on average, and by up to 0.08 eV (20%) for a charged dopant in GaAs. In 5, a longer line changed it by 0.016 eV (1%) on average. In 29 random cases, two searches from different seeds, one twice as wide and neither with exchanges of atoms, gave main values within 0.05 eV in 25. For a vacancy and an interstitial in SiC they differed by 0.6 and 0.7 eV (19 and 66%). In 6 cases the energy at some charge differed by over 0.1 eV, so the other charges and the levels are less sure. On 67 bindings in 14 semiconductors, r²SCAN in VASP differed by 0.024 eV (2%) on average, and at most by 0.18 eV (43%), for Cu in InP. That leaves out five in which VASP ended in another spin state, and those in which it gave no value. In 58 tests of r²SCAN, PBEsol and RPBE on small cells, these settings gave forces within 0.5% of those at 600 eV with the default cores.", "doubts": ["Some of these results are doubtful; see the notes after them."], "charge": {"at_the_core": -1, "in_the_perfect_crystal": 0}, "binding_energy_eV": {"r²SCAN": 3.23, "HSE06": 3.1, "dielectric-dependent r²SCAN hybrid": 3.26}, "by_charge": {"+3": {"r²SCAN at the core": "not calculated", "r²SCAN in the perfect crystal": "4 Si at 2.42–2.43 Å, 0.0 μB"}, "+2": {"r²SCAN at the core": "not calculated", "r²SCAN in the perfect crystal": "4 Si at 2.42 Å, 1.0 μB"}, "+1": {"r²SCAN at the core": "not calculated", "r²SCAN in the perfect crystal": "3 Si at 2.22–2.35 Å, 0.0 μB"}, "0": {"r²SCAN at the core": "2 Si at 2.30–2.31 Å, 1.0 μB", "r²SCAN in the perfect crystal": "4 Si at 2.27–2.81 Å, 1.0 μB", "binding_eV": {"r²SCAN": 3.04, "HSE06": 3.0}}, "−1": {"r²SCAN at the core": "2 Si at 2.26–2.30 Å, 0.0 μB", "r²SCAN in the perfect crystal": "4 Si at 2.26–2.62 Å, 0.0 μB", "binding_eV": {"r²SCAN": 3.35, "HSE06": 3.33}}}, "charge_levels": {"about": "Transitions between the charges that count, in eV above the perfect crystal's valence edge, so with no shallow, hydrogen-like ones. HSE06 has only the charges that r²SCAN makes stable, or nearly so, in or near its gap, at the core or in the crystal. The core's are given only within the window in which the clean core stays neutral, as judged by the clean array's bands and by opening a bond to trap two carriers.", "r²SCAN": {"crystal's_gap": 0.77, "in_the_perfect_crystal": {"+3/0": 0.16, "0/−1": 0.51}, "window": [0.21, 0.54], "at_the_core": "none found", "binding_eV_with_the_Fermi_level_at_the_window's_ends": [3.05, 3.35]}, "HSE06": {"crystal's_gap": 1.15, "in_the_perfect_crystal": {"+3/+1": 0.35, "+1/0": 0.4, "0/−1": 0.81}, "window": [0.23, 0.93], "at_the_core": {"0/−1": 0.48}, "binding_eV_with_the_Fermi_level_at_the_window's_ends": [2.6, 3.33]}}, "structures_in_r²SCAN": {"about": "Of the main states. Atoms are given in Å from the guest, with z along the line, and at the core y normal to {001}. The crystal's nearest neighbours are 2.36 Å apart. An interstitial's clean site is the six nearest atoms of the clean cell. A Löwdin charge depends on its basis, and suits only a comparison of the two places.", "clean_core": {"period_ang": 3.85, "in_7.70_ang_of_line": {"rings_of_3_4_5_or_7_atoms": {"5": 4, "7": 4}, "atoms_without_their_four_usual_neighbours": {}}, "shortest_and_longest_bonds_ang": {"Si–Si": [2.27, 2.56]}, "least_and_greatest_bond_angle_deg": [96, 129]}, "at_the_core": {"ang_from_the_core's_middle": 1.4, "side": "away from the extra half-plane (stretched)", "clean_site's_Voronoi_volume_percent_over_the_crystal's": 9.0, "electron's_potential_energy_at_the_clean_site_over_the_far_atoms'_eV": -0.29, "nearest_atoms": "2 Si at 2.26–2.30 Å", "host_atoms_that_moved_over_0.3_bonds": 0, "Lowdin_charge_e": -0.3, "moment_added_to_the_cell_muB": 0.0, "charge_correction_eV": 0.07, "atoms": ["As 0.00 0.00 0.00", "Si 1.02 -2.02 0.01", "Si -2.29 -0.22 0.01", "Si 3.01 -0.63 0.01", "Si -2.40 0.97 -1.99", "Si -2.40 0.97 2.00", "Si -0.76 2.60 -1.92", "Si -0.76 2.60 1.93", "Si 1.63 2.55 -1.91", "Si 1.63 2.55 1.93", "Si 3.15 0.80 -1.90", "Si 3.15 0.80 1.92", "Si 0.58 -3.29 -1.95", "Si 0.58 -3.29 1.97", "Si -1.23 3.84 0.01", "Si 0.48 -1.72 -3.80", "Si 0.48 -1.72 3.81", "Si -1.81 -0.49 -3.80"]}, "in_the_perfect_crystal": {"nearest_atoms": "4 Si at 2.27–2.81 Å", "host_atoms_that_moved_over_0.3_bonds": 1, "Lowdin_charge_e": -0.05, "moment_added_to_the_cell_muB": 1.0, "guest's_Hirshfeld_moment_muB": 0.35, "relaxation_volume_from_the_cell's_pressure_ang3": 19.8, "atoms": ["As 0.00 0.00 0.00", "Si -2.00 -0.03 1.07", "Si 1.68 1.19 0.96", "Si 2.49 0.24 -1.06", "Si -1.30 -2.30 0.98", "Si -2.46 0.97 -1.02", "Si -0.03 -2.91 -0.94", "Si -1.13 0.20 -2.85", "Si 2.23 -2.13 -0.97", "Si 1.13 0.98 -2.87", "Si 2.31 0.20 2.95", "Si 1.16 3.44 0.97", "Si -1.14 -2.15 -2.88", "Si -2.37 1.04 3.05", "Si -0.05 -2.92 2.89", "Si -2.26 3.32 -0.94", "Si 2.19 -2.15 2.86", "Si -0.02 4.10 -0.97"]}}, "notes_on_the_results": {"doubts": ["So whatever happens over about 5 Å from a core may owe more to the cell than to a lone dislocation."]}, "run_times": ["r²SCAN relaxation of the host alone in the dipole's cell, with a search for lower electronic states, in our DFT code (560 atoms): 302 s on 32 vCPUs (AMD EPYC).", "a search of a defect's sites and shapes, with the learned potential PET-MAD, 2 runs (560 to 576 atoms): 301 to 560 s each on 16 vCPUs (Intel Xeon).", "r²SCAN relaxation of the defect in the dipole's cell, with a search for lower electronic states, in our DFT code, 5 runs (561 atoms): 29 to 109 s each on one H100.", "relaxations with a learned potential, and not DFT, 16 runs (561 to 577 atoms): 4 to 21 s each on one shared H100.", "HSE06 single point of the defect in the dipole's cell, with a search for lower electronic states, in our DFT code, 2 runs (561 atoms): 52 to 56 s each on one H100.", "HSE06 single point of the host alone in the dipole's cell, with a search for lower electronic states, in our DFT code (560 atoms): 49 s on one H100.", "r²SCAN relaxation of carriers that the clean core traps, in the dipole's cell, with a search for lower electronic states, in our DFT code, 2 runs (560 atoms): 529 to 591 s each on 32 vCPUs (AMD EPYC).", "dielectric-dependent r²SCAN hybrid single point of the defect in the dipole's cell, with a search for lower electronic states, in our DFT code (561 atoms): 64 s on one H100.", "dielectric-dependent r²SCAN hybrid single point of the host alone in the dipole's cell, with a search for lower electronic states, in our DFT code (560 atoms): 56 s on one H200.", "r²SCAN relaxation of the host alone in the perfect supercell, with a search for lower electronic states, in our DFT code (576 atoms): 321 s on 32 vCPUs (AMD EPYC).", "r²SCAN relaxation of the defect in the perfect supercell, with a search for lower electronic states, in our DFT code, 28 runs (577 atoms): 28 to 72 s each on one H100.", "HSE06 single point of the defect in the perfect supercell, with a search for lower electronic states, in our DFT code, 5 runs (577 atoms): 53 to 56 s each on one H100.", "HSE06 single point of the host alone in the perfect supercell, with a search for lower electronic states, in our DFT code (576 atoms): 47 s on one H100.", "dielectric-dependent r²SCAN hybrid single point of the defect in the perfect supercell, with a search for lower electronic states, in our DFT code (577 atoms): 75 s on one H100.", "dielectric-dependent r²SCAN hybrid single point of the host alone in the perfect supercell, with a search for lower electronic states, in our DFT code (576 atoms): 56 s on one H200."]}